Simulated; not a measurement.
{"formula": "La6ZnSn2", "space_group": "P-62m", "property": "magnetic ground state among collinear orders", "method": {"name": "r²SCAN", "program": "dft", "known_error": "On metals with no moment on V to Ni or in an f shell in our tests, it told rightly whether a magnet has a net moment or is an antiferromagnet in 4 of 7, gave moments to 7 of 18 that have no magnetic order, and made weak magnets' moments several times too large. Its competing phases and elements may have used any of our builds. Put on one zero, their energies agreed within 0.13 meV per atom in nine of ten, but about one magnetic run in fifty ended in another state."}, "notes": ["The moments are spins alone, and a site's is that within a sphere whose radius is about 0.4 of its atom's shortest bond.", "A label such as La1 counts that element's sites, in the structure's order.", "The values with spin–orbit coupling rest on a further run, with no atom moved and the spins started along c. All the others leave it out.", "The polarisation is averaged over about 0.1 eV.", "r²SCAN can give a metal moments that are too large, or that the real one lacks, and can choose the wrong order."], "caution": "Some of these results are doubtful; see the notes after them.", "structure": {"cell": {"a": 8.377, "c": 4.795}, "sites": [["La", "3f", 0.4378, 0, 0], ["La", "3g", 0.7802, 0, 0.5], ["Zn", "1a", 0, 0, 0], ["Sn", "2d", "1/3", "2/3", 0.5]], "relaxed_in": "r²SCAN", "starting_structure": "a calculated one from the Alexandria database"}, "values": {"magnetic_order": "ferromagnetic", "kind_of_order_is_decided_in_this_method": true, "net_moment_μB_per_formula_unit": 2.25, "magnetisation_T": 0.09, "site_moments_μB": {"La1": 0.23, "La2": 0.09, "Zn": -0.06, "Sn": -0.05}, "spin_polarisation_at_fermi_level_percent": 53, "with_spin_orbit": {"sizes_of_spin_moments_μB": {"La": {"from": 0.09, "to": 0.23}}, "net_spin_moment_μB_per_formula_unit": 2.16}, "without_it_on_the_same_k_points": {"sizes_of_spin_moments_μB": {"La": {"from": 0.09, "to": 0.23}}, "net_spin_moment_μB_per_formula_unit": 2.16}, "list_of_orders": [{"order": "parallel spins", "energy_meV_per_magnetic_atom": 0}, {"order": "spins opposed in half of the La1–La1 pairs at 4.79 Å", "energy_meV_per_magnetic_atom": 7.5}, {"order": "another order (0.2 μB on only 1/3 of the La)", "energy_meV_per_magnetic_atom": 14.7}, {"order": "no moments", "energy_meV_per_magnetic_atom": 26}]}, "ground_state": {"method": "r²SCAN", "program": "dft", "energy_above_hull_meV_per_atom": 6}, "notes_on_the_results": {"notes": ["By their coarse meshes of k-points, the list's energies can be several meV off.", "Started from a learned potential's guess instead, DFT relaxes the crystal into another form, with space group P-62m and 33.15 Å³ per atom, which is 4 meV per atom lower. That form is ferromagnetic, with moments of up to 0.36 μB within atomic spheres.", "This is the lowest state found from eight collinear starts. The list's distances and energies, per magnetic atom, are from rougher runs with fewer k-points, on the structure relaxed from parallel spins. With the full k-points, and relaxed only where that promised a gain, the best other state of short period lies 14.9 meV per magnetic atom higher. An order that turns over less often, as with two layers up and two down, or unevenly, as with one spin in four, lies closer to parallel spins, at +7.3 meV per magnetic atom with the full k-points, but isn't counted as the best other state. The atoms that count as magnetic here are half of the La."]}}